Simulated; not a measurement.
{"formula": "Fe2Rh3Pd2", "space_group": "Cmmm", "property": "plasma frequency and Fermi velocity", "method": {"name": "r²SCAN", "program": "The DFT code and BoltzTraP2 26.3.1", "known_error": "In our tests on 28 metals, its plasma frequencies missed the measured ones by 13% in the median and were mostly too high, most of all in the magnets Fe and FeSn, at 1.7 and 2.6 times the measured."}, "notes": ["BoltzTraP2 interpolated the bands from 1400 irreducible k-points. The sums over the Fermi surface are at 300 K, without spin–orbit coupling. The plasma frequency is Drude's, unscreened. All electrons are taken to have one mean free path λ, which isn't calculated. Correlations that make electrons heavier are left out.", "These are the figures of the magnetic order that is given, and can change much with that order.", "The remaining notes are on the crystal's structure and ground state.", "r²SCAN puts the magnetic metals Cr, Fe and Co too low in energy beside many of their compounds, so one that has been made can seem unstable, most of all where that element is among its competing phases.", "r²SCAN can give a metal moments that are too large, or that the real one lacks, and can choose the wrong order."], "values": {"plasma_frequency_eV": 4.91, "rms_fermi_velocity_1e5_m_per_s": 3.75, "resistivity_times_mean_free_path_1e-16_ohm_m2": 8.65, "lowest_plasma_frequency_eV": 1.22, "highest_plasma_frequency_eV": 5.96, "resistivity_times_mean_free_path_along_best_axis_1e-16_ohm_m2": 5.86, "resistivity_times_mean_free_path_along_worst_axis_1e-16_ohm_m2": 123}, "structure": {"cell": {"a": 2.7, "b": 26.835, "c": 2.704}, "sites": [["Fe", "4i", 0, 0.1382, 0], ["Rh", "2a", 0, 0, 0], ["Rh", "4j", 0, 0.4294, 0.5], ["Pd", "4j", 0, 0.2944, 0.5]], "relaxed_in": "r²SCAN", "starting_structure": "a calculated one from the Alexandria database"}, "ground_state": {"method": "r²SCAN", "program": "dft", "energy_above_hull_meV_per_atom": 108, "magnetic_order": "antiferromagnetic"}, "notes_on_the_results": {"notes": ["The plasma frequency is 5.96 eV along c, 5.94 along a and 1.22 along b, with a root mean square of 4.91. On their own k-mesh, these sums have 0.92 states per eV and atom at the Fermi level.", "The resistivity times λ is 5.86 × 10⁻¹⁶ Ω m² along a, 5.95 along c and 123 along b, with a harmonic mean of 8.65."]}, "run_times": {"this_property": ["r²SCAN single point with band energies, 15 runs (14 atoms, 450 k-points, spin-polarised): from 42 s (bands at 160 k-points) to 89 s (bands at 280 k-points) on 16 vCPUs (AMD EPYC), summing to 16 min.", "BoltzTraP2, band interpolation and Boltzmann transport, 4 runs (14 atoms, 54 bands): from 9 s (110 irreducible k-points) to 28 s (1,400 irreducible k-points) on 4 vCPUs (AMD EPYC), summing to 60 s.", "Together these used 4.4 vCPU-hours."]}}